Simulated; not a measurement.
{"formula": "Cs2CaCe2Se6", "space_group": "C2/m", "property": "effective masses", "method": {"name": "r²SCAN+rVV10 without spin–orbit coupling or phonons, as the bare bands' conductivity masses, averaged over each edge's carriers at 300 K", "program": "The DFT code and BoltzTraP2 26.3.1"}, "notes": ["A carrier's mass is the harmonic mean over directions.", "The distance to the next band is the least at one k-point, among the states within 0.1 eV of the edge.", "A density-of-states mass gives the effective density of states at 300 K, and can lie under the conductivity mass where a band isn't parabolic.", "Values are capped at 50 mₑ. A heavier mass is only rough, and the interpolation's noise can make it far too light.", "Coordinates of k are in the reciprocal axes of the conventional cell.", "The remaining notes are on the crystal's structure and ground state.", "r²SCAN leaves the 4f electron of trivalent Ce at the Fermi level, which can make an insulator a metal. A partly filled 4f shell has several states in r²SCAN, and a calculation can end in one that is up to 0.1 eV per atom above the lowest.", "The gap in r²SCAN+rVV10 is typically 20 to 30% too narrow, by our tests."], "caution": "Some of these results are doubtful; see the notes after them.", "values": {"electron_mass_mₑ": "over 50", "electron_masses_by_direction_mₑ": {"along a": "over 50", "along b": "over 50", "normal to the ab plane": "over 50"}, "electron_density_of_states_mass_mₑ": 27, "effective_density_of_conduction_states_at_300_K_per_cm3": 3.6e+21, "conduction_bottom_at": "zone-boundary point k = (0, 0, 0.5)", "distance_to_the_next_conduction_band_eV": 0.0, "hole_mass_mₑ": 2.5, "hole_masses_by_direction_mₑ": {"along b": 1.6, "at 3° from the normal to the bc plane": 2.4, "at 3° from c": 5.4}, "hole_density_of_states_mass_mₑ": 4.9, "effective_density_of_valence_states_at_300_K_per_cm3": 2.7e+20, "valence_top_at": "zone-boundary point k = (0.5, 0.5, 0)", "distance_to_the_next_valence_band_eV": 0.0}, "structure": {"cell": {"a": 7.333, "b": 12.734, "c": 8.735, "beta": 105.53}, "sites": [["Cs", "4g", 0, 0.1621, 0], ["Ca", "2c", 0, 0, 0.5], ["Ce", "4h", 0, 0.3339, 0.5], ["Se", "4i", 0.2872, 0, 0.3157], ["Se", "8j", 0.2311, 0.1733, 0.6835]], "relaxed_in": "r²SCAN+rVV10", "starting_structure": "a calculated one from the Alexandria database"}, "ground_state": {"method": "r²SCAN+rVV10", "program": "dft", "energy_above_hull_meV_per_atom": 46, "magnetic_order": "none"}, "notes_on_the_results": {"notes": ["Electrons, whose edge lies at the zone-boundary point k = (0, 0, 0.5): 96 mₑ along a, 97 along b and 6100 normal to the ab plane, with a harmonic mean of 140. Their density-of-states mass, with all bands and valleys, is 27.2 mₑ. At the edge's own wavevector, the next band lies 0.06 eV higher. Among the states within 0.1 eV of the edge, that vertical distance falls to zero.", "With spin–orbit coupling the conduction bottom is at Γ, so the electrons' masses may differ from these.", "With spin–orbit coupling the valence top is at Γ, so the holes' masses may differ from these.", "The conduction band may be cerium's 4f, which r²SCAN misplaces.", "The remaining notes are on the crystal's structure and ground state.", "Its Ce comes out tetravalent, with no moment, which is doubtful in a compound without N, O, F or Cl: in our tests Ce was trivalent in all 30 such compounds that had a gap and a measured structure, though most of their formulas ask for that. So the real crystal, if it exists, may have moments on Ce, and then a narrower gap or none, whatever the method's usual error."], "on_the_method": {"known_error": "We have no test on bands as narrow as its electrons', whose masses depend strongly on the functional, and whose real carriers often hop as small polarons."}}, "run_times": {"this_property": ["r²SCAN+rVV10 single point with band energies, 5 runs (11 atoms, 30 k-points): from 12 s (bands at 263 k-points) to 93 s (bands at 320 k-points) on 16 vCPUs, summing to 3.5 min.", "r²SCAN+rVV10 single point with band energies (11 atoms, 30 k-points, bands at 1 k-point): 17 s on 4 vCPUs (Intel Xeon).", "BoltzTraP2, band interpolation and Boltzmann transport (11 atoms, 19 bands, 580 irreducible k-points): 10 s on 4 vCPUs (AMD EPYC).", "Together these used 59 vCPU-minutes."]}}